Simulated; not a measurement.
{"title": "Be (adatom) + Ga (top layer) → Be (top layer) + Ga (adatom), on GaP(110), with its path", "sort": "an adatom's exchange into the top layer", "process": "epitaxy on GaP from the vapour, or its doping, pretreatment or contamination", "equation": "Be (adatom) + Ga (top layer) → Be (top layer) + Ga (adatom)", "surface": "GaP(110): unreconstructed, and the face of cleavage rather than the usual one of growth. It is clean. Before the step it holds one adatom, in the lowest place that was found outside the top layer. The displaced atom ends wherever the lowest path that was found leaves it, which needn't be its own lowest place.", "series": [{"series": "an adatom's exchange into the top layer, as the dopant changes (its sublattice: cation sites; crystal: GaP; face: (110); cover: none)", "what_changes": "the dopant", "here": "Be"}, {"series": "an adatom's exchange into the top layer, as the crystal changes (dopant: Be; its sublattice: cation sites; face: (110); cover: none)", "what_changes": "the crystal", "here": "GaP"}], "method": {"slab": "The slab has 5 atomic layers, and was built at the bulk's r²SCAN+rVV10 lattice constants. Its lowest layer is held, as is the underside's ending of H. The top's reconstruction and cover were chosen, and weren't tested against others. For this record DFT relaxed all but the 24 held atoms of the slab's 73 (BeGa₃₀P₃₀H₁₂), in a periodic cell of 11.53 by 10.87 Å at 90° (1.25 nm²) that is 22.5 Å high.", "dft": "Plane-wave PAW DFT in our DFT code, with a cutoff of 510 eV (around which the plane waves fade out), a 2×2 mesh of k-points shifted from Γ by 0.5 and 0.5 of a step, Gaussian smearing of 0.02 eV and a dipole correction. Structures were converged on r²SCAN+rVV10's own forces, to 0.03 eV/Å unless a doubt says otherwise, by our optimiser, in which a learned potential only chooses the next point. Each energy is then a single point with a search for lower electronic states, magnetic ones included. The values in HSE06-D3(BJ), rev-vdW-DF2, RPBE and ωB97M-V are such single points on r²SCAN+rVV10's structures, and not those methods' own minima or saddles. RPBE has no dispersion term, so can put a state that dispersion binds, as it does a large adsorbed molecule, far too high.", "search": "Paths were searched with the potential PET-MAD (PET-MAD-S 1.6, learned from r²SCAN without spin), with D3(BJ) added. It relaxed 32 chains of images to 2 given ends, and found 32 paths, repeats included. DFT's path ran on past the finished exchange, to an end that was little or no lower, and that tail is left out. 2 of the lowest paths were then tried in DFT. The record gives one that runs downhill from the gas if there is one, and otherwise the lowest, preferring those without side reactions. Each saddle has a negative curvature in DFT, and was followed down on both sides. A lower path, or another reaction altogether, may exist.", "zero_point_terms": "They are harmonic, from the vibrations of 7 atoms at and around the reacting bonds, with all the others held. Each is for r²SCAN+rVV10's own states, and needn't suit a method whose value is between others.", "warnings": "The optimiser's points go through the program's interface for dynamics, which can warn of a trajectory's energy whenever the search jumps to an unrelated structure. A real change of electronic state at a given structure shows against its single point, and is then listed as a doubt."}, "known_errors": ["This sort of step hasn't been checked against measurements. Where 17 of our saddles' energies from the gas were set against experiments, mostly for small molecules on silicon and metals, r²SCAN+rVV10 was off by 0.38 eV on average (70% of their mean size), and too low in 16. On the same structures the error was 0.30 eV (55%) in rev-vdW-DF2, 0.28 eV (51%) in RPBE.", "In 94 random steps of this kind, a second search with two to four times the tries found a path more than 0.1 eV lower, or one with no barrier, in 6, where barriers averaged 1.0 eV. Six slower ones hadn't ended, and neither search can find a mechanism that wasn't among its routes.", "On our structures, mostly of non-metals, VASP's single points repeated 133 of r²SCAN+rVV10's barriers to 0.008 eV on average (1% of their mean size), and 159 reaction energies to 0.012 eV (1%). A finer k-mesh moved such values by under 0.01 eV on average (under 1%), and by 0.17 eV at most.", "Energies are electronic ones, extrapolated to no smearing, with no zero-point, thermal or entropy terms and no spin–orbit coupling. They hold for this slab and coverage, and the slab's size wasn't varied for this case."], "reacting_bonds": {"site_and_mechanism": "the Be adatom takes a top Ga atom's place, and pushes it out onto the surface"}, "outcome": "Three saddles were found on the path.", "values": [{"quantity": "barrier", "definition": "The energy of saddle 2 less that of the surface before the step. It's the path's largest rise from a minimum to a later saddle.", "eV": {"r²SCAN+rVV10": 0.43, "HSE06-D3(BJ)": 0.41, "rev-vdW-DF2": 0.36, "RPBE": 0.39, "ωB97M-V": 0.41}, "agreement": "The slab's 4 methods with dispersion span 0.07 eV, or 16% of r²SCAN+rVV10's value.", "zero_point_term_to_add_eV": {"r²SCAN+rVV10": 0.0}}, {"quantity": "reverse barrier", "definition": "The energy of saddle 2 less that of the path's end. It's the largest such rise on the way back from the path's end.", "eV": {"r²SCAN+rVV10": 1.71, "HSE06-D3(BJ)": 1.77, "rev-vdW-DF2": 1.72, "RPBE": 1.73, "ωB97M-V": 1.72}, "agreement": "The slab's 4 methods with dispersion span 0.06 eV, or 4% of r²SCAN+rVV10's value.", "zero_point_term_to_add_eV": {"r²SCAN+rVV10": -0.03}}, {"quantity": "reaction energy", "definition": "The energy of the path's end less that of the surface before the step. It's negative where the step releases energy. The product is the minimum in which this path ends, and may not be the lowest.", "eV": {"r²SCAN+rVV10": -1.28, "HSE06-D3(BJ)": -1.36, "rev-vdW-DF2": -1.36, "RPBE": -1.33, "ωB97M-V": -1.31}, "agreement": "The slab's 4 methods with dispersion agree on the sign, and span 0.08 eV, or 6% of r²SCAN+rVV10's value. RPBE, without dispersion, has the same sign as r²SCAN+rVV10.", "zero_point_term_to_add_eV": {"r²SCAN+rVV10": 0.03}}], "rate_constants": {"about": "log₁₀ of rates in s⁻¹ over one saddle at one site, by harmonic transition-state theory. Each takes its method's energies, and r²SCAN+rVV10's quantum vibrations of the atoms that the zero-point terms cover, with those under 50 cm⁻¹ raised to that. The spread is that of the methods with dispersion. It isn't the whole error, since tunnelling, other paths, anharmonic motion and the other atoms' entropy are left out. None is given where a barrier is too low for the theory, or from a molecule that the method binds by under 3kT. They haven't been checked against measurements, and aren't rates of growth or etching.", "tables": [{"of": "From the surface before the step over saddle 2.", "rates": [{"celsius": 400, "log10_per_second": {"r²SCAN+rVV10": 9.5, "HSE06-D3(BJ)": 9.6, "rev-vdW-DF2": 10.0, "RPBE": 9.8, "ωB97M-V": 9.6}, "spread_in_decades": 0.5}, {"celsius": 550, "log10_per_second": {"r²SCAN+rVV10": 10.1, "HSE06-D3(BJ)": 10.2, "rev-vdW-DF2": 10.5, "RPBE": 10.3, "ωB97M-V": 10.2}, "spread_in_decades": 0.4}, {"celsius": 700, "log10_per_second": {"r²SCAN+rVV10": 10.5, "HSE06-D3(BJ)": 10.6, "rev-vdW-DF2": 10.9, "RPBE": 10.7, "ωB97M-V": 10.6}, "spread_in_decades": 0.4}]}, {"of": "Backwards from the path's end over saddle 2.", "rates": [{"celsius": 400, "log10_per_second": {"r²SCAN+rVV10": 0.2, "HSE06-D3(BJ)": -0.2, "rev-vdW-DF2": 0.1, "RPBE": 0.1, "ωB97M-V": 0.1}, "spread_in_decades": 0.4}, {"celsius": 550, "log10_per_second": {"r²SCAN+rVV10": 2.6, "HSE06-D3(BJ)": 2.2, "rev-vdW-DF2": 2.5, "RPBE": 2.4, "ωB97M-V": 2.5}, "spread_in_decades": 0.4}, {"celsius": 700, "log10_per_second": {"r²SCAN+rVV10": 4.2, "HSE06-D3(BJ)": 3.8, "rev-vdW-DF2": 4.1, "RPBE": 4.1, "ωB97M-V": 4.1}, "spread_in_decades": 0.4}]}]}, "states": {"about": "All of these are r²SCAN+rVV10's, unless a key names another method. An atom's number is its place in the cell, and a bonded neighbour is any atom within about 1.3 times the sum of the covalent radii, which at a saddle can be a mere contact. Energies count from the surface before the step, with any arriving gas far away. An imaginary wavenumber is from DFT's curvature along a direction that the optimiser's model gave, so its size is a lower limit. A slab's gap and edges are those of the whole thin slab at its k-points, surface states and underside included, so they aren't the material's own. Those points omit Γ, so they can overstate even the slab's gap, and serve only to compare states. The dipole is the whole cell's, and is positive where its positive end is on top.", "in_order": [{"state": "the surface before the step", "is": "a minimum", "energy_eV": 0.0, "bonded_neighbours_Å": {"Be73": "Ga5 2.27, P8 2.35, P9 2.37", "Ga5": "Be73 2.27, P2 2.42, P3 2.43, P17 2.44"}, "bader_charges_e": {"Be73": 1.47, "Ga5": 0.03}, "gap_eV": {"r²SCAN+rVV10": 1.48, "HSE06-D3(BJ)": 1.89}, "band_edges_from_the_vacuum_eV": {"r²SCAN+rVV10": {"highest_filled": -5.3, "lowest_empty": -3.83}, "HSE06-D3(BJ)": {"highest_filled": -5.49, "lowest_empty": -3.6}}, "dipole_e_Å": -0.16}, {"state": "the path's start", "is": "a minimum", "energy_eV": 0.0}, {"state": "saddle 1", "is": "a saddle", "energy_eV": 0.02, "imaginary_wavenumber_per_cm": 72, "bonded_neighbours_Å": {"Be73": "P9 2.19, Ga5 2.25", "Ga5": "Be73 2.25, P3 2.41, P2 2.41, P17 2.44"}, "bader_charges_e": {"Be73": 1.42, "Ga5": 0.02}, "gap_eV": {"r²SCAN+rVV10": 1.54, "HSE06-D3(BJ)": 1.97}, "dipole_e_Å": -0.15, "other_bonds_since_the_reactants": "P8–Be73 parted"}, {"state": "intermediate 1", "is": "a minimum", "energy_eV": 0.01, "other_bonds_since_the_reactants": "P8–Be73 parted"}, {"state": "saddle 2", "is": "a saddle", "energy_eV": 0.43, "imaginary_wavenumber_per_cm": 127, "bonded_neighbours_Å": {"Be73": "Ga5 2.13, P17 2.20, P9 2.33", "Ga5": "Be73 2.13, P2 2.33, P3 2.56, P17 2.81"}, "bader_charges_e": {"Be73": 1.55, "Ga5": 0.04}, "gap_eV": {"r²SCAN+rVV10": 1.42, "HSE06-D3(BJ)": 1.8}, "dipole_e_Å": -0.23, "other_bonds_since_the_reactants": "P17–Be73 formed, and P8–Be73 parted"}, {"state": "intermediate 2", "is": "a minimum", "energy_eV": 0.16, "other_bonds_since_the_reactants": "P3–Be73 and P17–Be73 formed, and P3–Ga5, Ga5–P17, P8–Be73 and P9–Be73 parted"}, {"state": "saddle 3", "is": "a saddle", "energy_eV": 0.18, "imaginary_wavenumber_per_cm": 75, "bonded_neighbours_Å": {"Be73": "P3 2.02, P17 2.03, Ga5 2.35", "Ga5": "Be73 2.35, P2 2.38"}, "bader_charges_e": {"Be73": 1.6, "Ga5": 0.32}, "gap_eV": {"r²SCAN+rVV10": 1.61, "HSE06-D3(BJ)": 2.05}, "dipole_e_Å": -0.18, "other_bonds_since_the_reactants": "P3–Be73 and P17–Be73 formed, and P3–Ga5, Ga5–P17, P8–Be73 and P9–Be73 parted"}, {"state": "the path's end", "is": "a minimum", "energy_eV": -1.28, "bonded_neighbours_Å": {"Be73": "P17 2.08, P3 2.13, P2 2.13", "Ga5": "P2 2.58, P3 2.58, Ga11 2.65"}, "bader_charges_e": {"Be73": 1.62, "Ga5": 0.51}, "gap_eV": {"r²SCAN+rVV10": 1.72, "HSE06-D3(BJ)": 2.14}, "dipole_e_Å": -0.05, "other_bonds_since_the_reactants": "P2–Be73, P3–Be73, Ga5–Ga11 and P17–Be73 formed, and Ga5–P17, Ga5–Be73, P8–Be73 and P9–Be73 parted"}]}, "structures": {"about": "Positions in Å of the reacting groups and the atoms that hold them, with the vacuum along +z. The slab is periodic in its plane, so two bonded atoms may be printed a cell apart. The minima and saddles are r²SCAN+rVV10's.", "the path's start": "P2 3.91 1.27 15.21; P3 7.62 1.27 15.21; Ga5 5.76 2.84 15.15; P8 4.01 6.54 15.06; P9 7.52 6.54 15.06; Ga11 5.77 7.88 14.43; P17 5.77 3.93 12.96; Be73 5.75 5.06 15.60", "saddle 1": "P2 3.93 1.28 15.22; P3 7.66 1.21 15.20; Ga5 5.82 2.78 15.13; P8 3.92 6.52 15.11; P9 7.54 6.58 15.02; Ga11 5.67 7.83 14.46; P17 5.76 3.94 12.98; Be73 6.22 4.94 15.62", "saddle 2": "P2 3.71 1.08 15.26; P3 7.57 1.48 15.14; Ga5 5.36 2.71 15.48; P8 3.78 6.51 15.17; P9 7.59 6.33 14.99; Ga11 5.68 7.62 14.54; P17 5.78 4.00 13.02; Be73 6.87 4.11 14.94", "saddle 3": "P2 3.63 1.02 15.24; P3 7.63 1.20 15.14; Ga5 4.98 2.84 15.99; P8 3.84 6.57 15.17; P9 7.69 6.56 15.14; Ga11 5.77 7.71 14.56; P17 5.79 4.03 12.99; Be73 6.65 2.77 14.33", "the path's end": "P2 4.07 1.28 14.97; P3 7.47 1.28 14.97; Ga5 5.76 -0.49 15.79; P8 3.86 6.64 15.19; P9 7.68 6.64 15.19; Ga11 5.77 7.93 14.80; P17 5.77 4.02 13.09; Be73 5.77 2.42 14.41"}, "run_times": ["relaxations with the learned potential PET-MAD and D3(BJ), 6 runs (73 atoms): 28 to 59 s each on 8 vCPUs (AMD EPYC, Intel Xeon).", "r²SCAN+rVV10 relaxation in our DFT code, with the learned potential PET-MAD choosing the steps, 4 runs (73 atoms): 50 to 327 s each on 16 vCPUs (AMD EPYC, Intel Xeon).", "r²SCAN+rVV10 single point in our DFT code, with a search for lower electronic states, 18 runs (73 atoms): 67 to 313 s each on 16 vCPUs (AMD EPYC, AMD EPYC 9755, Intel Xeon).", "search for the step's paths with the learned potential PET-MAD and D3(BJ), 2 runs (73 atoms): 2,402 to 3,910 s each on 16 vCPUs (AMD EPYC, Intel Xeon).", "r²SCAN+rVV10 search for saddles and their ends in our DFT code, with the learned potential PET-MAD choosing the steps, 2 runs (73 atoms): 2,960 to 4,563 s each on 16 vCPUs (AMD EPYC, Intel Xeon).", "rev-vdW-DF2 single point in our DFT code, with a search for lower electronic states (73 atoms): 129 s on 16 vCPUs (Intel Xeon).", "RPBE single point in our DFT code, with a search for lower electronic states (73 atoms): 81 s on 16 vCPUs (Intel Xeon).", "HSE06-D3(BJ) single point in our DFT code, with a search for lower electronic states (73 atoms): 701 s on 16 vCPUs (Intel Xeon).", "ωB97M-V single point in our DFT code, with a search for lower electronic states (73 atoms): 1,833 s on 16 vCPUs (Intel Xeon 6975P-C).", "rev-vdW-DF2 single points on 4 structures in our DFT code, with a search for lower electronic states, 2 runs (73 atoms): 264 to 673 s each on 16 vCPUs (Intel Xeon).", "RPBE single points on 4 structures in our DFT code, with a search for lower electronic states, 2 runs (73 atoms): 167 to 197 s each on 16 vCPUs (AMD EPYC).", "HSE06-D3(BJ) single points on 4 structures in our DFT code, with a search for lower electronic states, 2 runs (73 atoms): 73 to 76 s each on one H100.", "ωB97M-V single points on 4 structures in our DFT code, with a search for lower electronic states, 2 runs (73 atoms): 160 to 165 s each on one H100.", "r²SCAN+rVV10 force constants by finite differences in our DFT code, 9 runs (73 atoms): 349 to 1,427 s each on 16 vCPUs (AMD EPYC, Intel Xeon)."]}